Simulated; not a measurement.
{"material": "amorphous Ge₄₂As₂₇Se₃₁", "family": "infrared chalcogenide glasses", "design": {"base": "Ge", "second": "Se", "second_percent": 31, "third": "As", "third_percent": 27, "fourth": null, "fourth_percent": 0}, "nominal_atomic_percent": {"As": 27.0, "Ge": 42.0, "Se": 31.0}, "method": "One cell of this glass, which learned potentials quenched from the melt and DFT then relaxed. One cell's values scatter about the glass's. The melts were cooled under a load, which was chosen to bring six trial glasses near their measured densities. So fast a quench leaves more disorder than a real glass has, and the composition may really crystallise or unmix. VASP then calculated the cells in r²SCAN+rVV10 at one k-point, without spin. A cell counts as relaxed if no force is over 0.15 eV/Å. A learned potential proposes how the ions follow a strain or a field, and directions in which it slides are pinned. That can leave one cell's modulus a fifth too high. The moduli are Voigt's averages, an upper bound. Neighbours are counted within 0.4 Å of the sum of their covalent radii but not across four-membered rings, and their means are over the atoms. The mean bond length averages each kind of bond's median. The formation energy is from the elements' crystals and molecules, whose runs had their own cutoff and k-meshes, with no correction. The electrons' responses are plain r²SCAN's. The spectrum is of independent electrons on a finer mesh, with the empty bands raised by HSE06's shift. Tauc's line is fitted where α is 100,000 to 400,000 per cm. The index is at 1550 nm, from that spectrum alone. The index leaves out the defects' absorption, below the Tauc gap or under 0.25 eV in r²SCAN. A nearly gapless cell's index can be a fifth from the others'.", "check_against_measurements": {"summary": "Against measurements on chalcogenide films and glasses, this method's mean error, and its root-mean-square error in a change, were: density 3% low and 4% (32 cases, and 1 with no value); Young's modulus 14% low and 20% (32 cases); index 7% high and 11% (18 cases); dielectric constant κ 4% high and 24% (8 cases, and 2 with no value); Tauc gap 22% low and 29% (27 cases). Over amorphous materials of all sorts, they were 1% high and 2% for 50 bond lengths, and 1% high and 13% for 53 coordination numbers. Between like materials the Tauc gap did no better than predicting no change. There were too few cases to judge dielectric constant κ. No formation energy or thermal conductivity was compared.", "properties": {"density": {"bar": "met", "least_change_taken_as_resolved": "10%"}, "Young's modulus": {"bar": "missed, with an error in a change of 20%, against a bar of 13% and 44% for predicting no change", "least_change_taken_as_resolved": "22%"}, "refractive index": {"bar": "missed, with an error in a change of 11%, against a bar of 3.5% and 22% for predicting no change", "least_change_taken_as_resolved": "13%"}, "mean bond length": {"bar": "missed, with an error in a change of 2.7% among films, against a bar of 2% and 22% for predicting no change", "least_change_taken_as_resolved": "4%"}, "mean coordination number": {"bar": "missed, with an error in a change of 13% (15% among films), against a bar of 10% and 69% for predicting no change", "least_change_taken_as_resolved": "17%"}}, "failed": {"Tauc gap, between like materials": "an error in a change of 29%, against a bar of 9% and 24% for predicting no change"}}, "atoms_in_the_cell": {"As": 26, "Ge": 41, "Se": 30}, "density_g_per_cm3": 4.834, "youngs_modulus_gpa": 31.641, "mean_coordination": 3.052, "mean_bond_length_angstrom": 2.468, "formation_energy_ev_per_atom": -0.021, "static_dielectric_constant": 21.42, "refractive_index": 4.151, "tauc_gap_ev": 0.703, "bulk_modulus_gpa": 27.873, "shear_modulus_gpa": 12.069, "electronic_dielectric_constant": 14.136, "hse06_gap_between_levels_at_gamma_ev": 0.738, "failures": [], "structure_from_the_learned_potential": {"cubic_cell_side_angstrom": 13.566, "positions_angstrom": {"As": [[11.705, 0.71, 9.429], [1.943, 5.889, 10.418], [11.89, 8.309, 8.446], [11.949, 2.237, 3.752], [1.954, 9.905, 9.71], [1.391, 12.732, 7.063], [13.334, 10.925, 6.61], [3.2, 11.372, 8.089], [5.77, 9.375, 5.339], [11.85, 3.403, 11.287], [8.963, 11.564, 4.797], [5.904, 5.893, 10.688], [12.311, 0.437, 5.439], [11.585, 11.326, 12.384], [13.156, 10.347, 8.977], [3.997, 4.377, 10.475], [1.105, 9.156, 5.497], [4.18, 3.918, 8.075], [0.529, 3.299, 6.933], [11.668, 3.17, 0.169], [0.943, 5.509, 7.962], [10.824, 5.514, 10.571], [10.676, 12.358, 8.256], [1.796, 3.142, 13.33], [13.489, 1.536, 13.561], [0.794, 5.006, 1.06]], "Ge": [[4.955, 0.984, 6.152], [0.164, 1.106, 2.396], [8.88, 1.966, 5.722], [7.621, 1.114, 11.263], [0.739, 3.859, 11.25], [7.76, 13.247, 3.415], [11.901, 8.838, 12.282], [10.753, 11.323, 1.124], [5.692, 7.22, 12.862], [9.99, 13.348, 6.082], [13.309, 8.198, 2.082], [10.04, 9.762, 7.01], [6.828, 11.558, 6.288], [0.457, 13.405, 9.385], [3.633, 5.153, 4.451], [0.557, 12.179, 2.082], [8.169, 10.117, 11.99], [12.037, 1.975, 7.33], [9.672, 6.42, 12.501], [2.665, 1.882, 7.581], [1.728, 4.173, 3.222], [1.605, 11.92, 11.103], [6.287, 4.054, 6.725], [5.053, 3.128, 4.757], [8.444, 2.11, 3.169], [4.944, 11.277, 10.427], [13.384, 4.037, 4.702], [8.411, 10.584, 0.891], [3.425, 9.436, 6.502], [0.332, 11.469, 13.19], [5.522, 9.114, 2.854], [3.125, 5.729, 6.844], [9.596, 1.655, 0.579], [13.406, 7.375, 6.709], [7.097, 4.107, 11.826], [7.416, 7.344, 5.671], [12.699, 7.15, 10.539], [3.517, 10.073, 1.466], [5.2, 6.619, 3.193], [8.717, 11.544, 9.832], [2.723, 6.476, 0.825]], "Se": [[9.631, 8.034, 5.374], [0.536, 9.016, 13.379], [8.494, 3.057, 10.204], [8.324, 4.921, 0.159], [2.364, 1.882, 3.122], [7.943, 9.756, 8.32], [3.652, 12.87, 11.75], [12.303, 6.174, 4.925], [5.816, 9.993, 12.368], [1.749, 1.88, 9.984], [5.491, 12.982, 4.379], [4.771, 5.305, 1.182], [7.414, 5.948, 7.632], [6.164, 2.778, 2.692], [8.592, 7.943, 11.028], [3.249, 7.587, 12.378], [6.927, 12.374, 1.322], [6.715, 13.021, 9.704], [7.339, 5.815, 3.858], [10.74, 7.771, 0.569], [7.08, 1.81, 7.375], [12.399, 10.558, 2.848], [3.902, 7.642, 8.024], [10.29, 3.53, 6.883], [7.794, 8.685, 2.14], [5.971, 2.138, 12.626], [9.436, 0.014, 12.214], [2.341, 8.066, 2.63], [10.834, 13.535, 1.971], [2.573, 11.655, 3.171]]}}, "structure_relaxed_by_dft": {"cubic_cell_side_angstrom": 13.583, "positions_angstrom": {"As": [[11.66, 0.745, 9.48], [1.782, 5.926, 10.233], [11.742, 8.232, 8.63], [12.067, 2.208, 3.718], [1.825, 9.837, 9.681], [1.244, 12.703, 7.135], [12.963, 11.068, 6.755], [3.012, 11.202, 7.978], [6.028, 9.232, 5.468], [11.77, 3.381, 11.27], [9.091, 11.571, 4.702], [5.908, 5.981, 10.645], [12.345, 0.435, 5.421], [11.576, 11.171, 12.419], [13.024, 10.251, 9.051], [3.992, 4.461, 10.46], [0.638, 9.137, 5.613], [4.215, 3.95, 8.078], [0.604, 3.216, 6.982], [11.61, 3.233, 0.14], [0.913, 5.5, 7.846], [10.772, 5.501, 10.603], [10.751, 12.392, 8.178], [1.738, 3.276, 13.319], [13.463, 1.626, 13.549], [0.708, 5.082, 1.102]], "Ge": [[4.968, 1.105, 6.09], [0.277, 1.144, 2.348], [8.857, 1.996, 5.718], [7.616, 1.122, 11.226], [0.628, 3.898, 11.202], [7.765, 13.283, 3.421], [12.092, 8.708, 12.519], [10.786, 11.345, 1.159], [5.605, 7.288, 12.847], [10.008, 13.406, 6.014], [13.4, 8.378, 3.153], [10.067, 9.83, 6.998], [7.015, 11.471, 6.254], [0.413, 13.455, 9.483], [3.711, 5.183, 4.43], [0.6, 12.266, 1.996], [8.246, 10.194, 12.023], [12.055, 1.945, 7.352], [9.677, 6.414, 12.585], [2.76, 1.781, 7.725], [1.823, 4.199, 3.185], [1.575, 11.866, 11.089], [6.363, 4.132, 6.739], [5.186, 3.205, 4.7], [8.519, 2.138, 3.145], [4.951, 11.284, 10.277], [13.529, 3.926, 4.716], [8.44, 10.596, 0.931], [3.269, 9.422, 6.076], [0.317, 11.423, 13.183], [5.66, 9.119, 3.025], [3.132, 5.735, 6.804], [9.547, 1.658, 0.493], [13.039, 7.273, 6.709], [7.068, 4.173, 11.786], [7.7, 7.361, 5.546], [12.672, 7.075, 10.662], [3.652, 10.037, 1.589], [5.307, 6.604, 3.157], [8.8, 11.565, 9.825], [2.635, 6.576, 0.861]], "Se": [[9.933, 8.129, 5.285], [0.535, 9.086, 0.147], [8.51, 3.079, 10.198], [8.237, 4.94, 0.17], [2.51, 1.923, 2.935], [7.995, 9.749, 8.304], [3.635, 12.798, 11.712], [12.158, 5.876, 4.913], [5.874, 10.081, 12.264], [1.767, 1.888, 10.157], [5.533, 13.019, 4.444], [4.7, 5.341, 1.148], [7.594, 6.018, 7.563], [6.215, 2.793, 2.612], [8.641, 7.99, 11.123], [3.144, 7.615, 12.375], [6.905, 12.349, 1.351], [6.788, 13.022, 9.655], [7.481, 5.763, 3.791], [10.979, 7.454, 0.666], [7.057, 1.847, 7.415], [12.396, 10.874, 2.992], [3.781, 7.735, 7.845], [10.322, 3.516, 6.923], [7.83, 8.603, 2.003], [5.92, 2.17, 12.512], [9.411, 13.555, 12.189], [2.428, 8.066, 2.809], [10.847, 0.017, 1.868], [2.627, 11.755, 3.094]]}}, "run_times": ["melt and quench on a learned NEP in LAMMPS, and an anneal on PET-MAD-S 1.6, 6 runs (97 to 103 atoms): 1,179 to 1,296 s each on 4 vCPUs (AMD EPYC).", "r²SCAN+rVV10 relaxation in VASP, 6 runs (97 to 103 atoms): 461 to 925 s each on 16 vCPUs (AMD EPYC).", "r²SCAN response to a field in VASP, 4 runs (97 to 103 atoms): 1,151 to 2,579 s each on 16 vCPUs (AMD EPYC, Intel Xeon).", "r²SCAN+rVV10 force constants in VASP, 4 runs (97 to 103 atoms): 335 to 617 s each on 16 vCPUs (AMD EPYC, Intel Xeon).", "r²SCAN+rVV10 elastic constants in VASP, 6 runs (97 to 103 atoms): 721 to 1,329 s each on 16 vCPUs (AMD EPYC).", "HSE06 levels in VASP, 4 runs (97 to 103 atoms): 107 to 196 s each on 16 vCPUs (AMD EPYC, Intel Xeon).", "r²SCAN optical spectrum in VASP, 4 runs (97 to 103 atoms): 563 to 764 s each on 16 vCPUs (AMD EPYC)."]}